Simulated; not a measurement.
{"formula": "NbNiRu", "space_group": "Amm2", "property": "orbital make-up of the electronic states", "method": {"name": "r²SCAN, with Löwdin's projections of the states", "program": "our DFT code", "known_error": "In our tests on 61 crystals, our DFT code and VASP agreed within 0.05 eV on a centre and 1 point on a share nine times in ten, but another choice of orbitals often changes a share by 10 to 60% of itself, and typically moves a centre by 0.1 eV, or by 0.3 for an early metal's d and 0.7 for a metal's p."}, "notes": ["Our DFT code projects the states on free atoms' orbitals, made orthogonal by Löwdin's method, and our own script averages over energy, so counts and shares are approximate.", "A shell's centre is the mean energy of the middle 80% of its filled states, over all its element's atoms, and its marks are the means around their 10% and 90% points. Its count includes its share of the bonds, so a formally empty shell has one too.", "Energies are from the Fermi level, and states are counted down to −12 eV, or −17 for Nb 4d. A shell may have gaps between its marks, so its centre is a mean and needn't be a level. Weight in a distant band can pull a mark far out, and the centre too.", "Densities of states are of both spins, and are converged to about 5%, except beside narrow peaks and in dips. Those at the Fermi level are averaged over about 0.1 eV, so beside a steep edge they take in its tail.", "The rest of the states lies in shells that aren't named, such as most elements' outer s, or in no orbital, as between the atoms. Most metals' empty p shells aren't projected on, so their neighbours' counts and shares take in part of that weight."], "caution": "The crystal's structure or ground state is in some doubt; see the notes after the results.", "structure": {"cell": {"a": 3.789, "b": 3.731, "c": 11.765}, "sites": [["Nb", "2a", 0, 0, 0], ["Nb", "2a", 0, 0, 0.3096], ["Ni", "2b", 0.5, 0, 0.1519], ["Ni", "2b", 0.5, 0, 0.4889], ["Ru", "2a", 0, 0, 0.6493], ["Ru", "2b", 0.5, 0, 0.8185]], "relaxed_in": "r²SCAN", "starting_structure": "a calculated one from the Alexandria database"}, "values": {"filled_shells": {"Nb 4d": {"electrons_per_atom": 4.2, "centre_eV": -3.11, "lower_mark_eV": -5.1, "upper_mark_eV": -0.9}, "Ni 3d": {"electrons_per_atom": 8.8, "centre_eV": -2.27, "lower_mark_eV": -4.0, "upper_mark_eV": -1.0}, "Ru 4d": {"electrons_per_atom": 7.3, "centre_eV": -2.94, "lower_mark_eV": -4.9, "upper_mark_eV": -0.9}}, "states_at_the_fermi_level_per_eV_per_atom": 0.76, "mean_states_per_eV_per_atom_in_ranges_from_the_fermi_level": {"−1.5 to 0 eV": 1.01, "−0.3 to 0 eV": 0.58, "0 to 0.3 eV": 0.79, "0 to 1.5 eV": 0.79}, "shares_at_the_fermi_level_percent": {"Ni 3d": 32, "Nb 4d": 31, "Ru 4d": 28, "the rest": 8}, "states_at_the_fermi_level_per_eV_per_atom_of_its_element": {"Nb 4d": 0.7, "Ni 3d": 0.74, "Ru 4d": 0.65}}, "ground_state": {"method": "r²SCAN", "program": "our DFT code", "energy_above_hull_meV_per_atom": 51, "magnetic_order": "ferromagnetic", "kind_of_order_is_decided_in_this_method": false}, "notes_on_the_results": {"notes": ["Within 1.5 eV of the Fermi level the density of states, per eV and atom and averaged over about 0.1 eV, is highest (1.54) at the lower end of that range. Within 1.5 eV of the Fermi level it is lowest (0.52) at −0.25 eV.", "The remaining notes are on the crystal's structure and ground state.", "The magnetic order is undecided, since the lowest states are too close to rank with confidence. DFT often gives a metal weak moments that the real one lacks, so this one's may not be real."]}, "run_times": {"this_property": ["Our DFT code, r²SCAN single point with density of states (6 atoms, 900 k-points, 5,508-point k-mesh for the density of states, spin-polarised): 1.8 min on 16 vCPUs (AMD EPYC)."]}}